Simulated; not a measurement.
{"series": "recombinative desorption, as the site changes (reaction: Cl* + H* → HCl(g); crystal: Si₀.₅Ge₀.₅; face: (001)-2×1; cover of the other sites: H)", "what_changes": "the site", "about": "These values are gathered from the members' own records, and the series may have further members that aren't given here. A pair of members is compared in the methods that have both. The methods disagree on it if two put it in opposite orders, each by more than any stated margin, and it's otherwise too close to tell if one is within that margin. Signs are counted likewise. A percentage is null where the mean size is within the margin. Agreement between methods doesn't show that they're right.", "quantities": [{"quantity": "the largest rise on the whole way from the reactants to the products, any desorption included, in eV", "methods_and_checks": ["Plane-wave PAW DFT on slabs in the DFT code, with no zero-point terms. A learned potential proposed the structures, r²SCAN+rVV10 converged them, and any other method is a single point on those. This sort of step missed our check against measurements. Against 6 measured barriers to the desorption of H₂ from Si, Ge and diamond, and of HCl and HBr from Ge, with zero-point terms added and the lowest of our mechanisms for each, r²SCAN+rVV10 was off by 0.33 eV on average (15% of their mean size), and too high in 4. On the same structures the error was 0.34 eV (15%) in HSE06-D3(BJ), 0.43 eV (19%) in rev-vdW-DF2, 0.49 eV (21%) in RPBE. Of 8 differences over 0.3 eV between those cases, r²SCAN+rVV10 had the right sign in 8, and was off by 0.63 eV (39%) on average. Most of the references rest on desorption peaks with an assumed prefactor, and are uncertain by about 15%. The largest misses, on diamond, are each for one mechanism. RPBE has no dispersion term, so can put a state that dispersion binds, as it does a large adsorbed molecule, far too high. The methods' agreement is therefore also counted without it."], "members": [{"member": "at neighbouring atoms of two dimers in one row (Si–Cl and Si–H)", "r²SCAN+rVV10": 3.19, "HSE06-D3(BJ)": 3.19, "rev-vdW-DF2": 3.12, "RPBE": 2.81}, {"member": "at the two atoms of one dimer (Si–Cl and Si–H)", "note": "No saddle was found.", "r²SCAN+rVV10": 3.02, "HSE06-D3(BJ)": 2.96, "rev-vdW-DF2": 2.72, "RPBE": 2.42, "ωB97M-V": 3.15}], "agreement": {"margin": 0.03, "all methods but RPBE": {"on_each_member's_sign": {"agree": 2, "disagree": 0}, "on_each_pair's_order": {"agree": 1, "disagree": 0}}, "all methods": {"on_each_member's_sign": {"agree": 2, "disagree": 0}, "on_each_pair's_order": {"agree": 1, "disagree": 0}}, "HSE06-D3(BJ) against r²SCAN+rVV10": {"on_each_member's_sign": {"agree": 2, "disagree": 0}, "on_each_pair's_order": {"agree": 1, "disagree": 0}, "mean_difference": -0.03, "mean_absolute_difference_as_percent_of_the_mean_size": 1.0, "mean_absolute_difference_in_changes_between_members_as_percent_of_their_mean_size": 35.3}, "rev-vdW-DF2 against r²SCAN+rVV10": {"on_each_member's_sign": {"agree": 2, "disagree": 0}, "on_each_pair's_order": {"agree": 1, "disagree": 0}, "mean_difference": -0.185, "mean_absolute_difference_as_percent_of_the_mean_size": 6.0, "mean_absolute_difference_in_changes_between_members_as_percent_of_their_mean_size": 135.3}, "RPBE against r²SCAN+rVV10": {"on_each_member's_sign": {"agree": 2, "disagree": 0}, "on_each_pair's_order": {"agree": 1, "disagree": 0}, "mean_difference": -0.49, "mean_absolute_difference_as_percent_of_the_mean_size": 15.8, "mean_absolute_difference_in_changes_between_members_as_percent_of_their_mean_size": 129.4}}}, {"quantity": "the reaction energy, in eV", "methods_and_checks": ["Plane-wave PAW DFT on slabs in the DFT code, with no zero-point terms. A learned potential proposed the structures, r²SCAN+rVV10 converged them, and any other method is a single point on those. This sort of step missed our check against measurements. Against 6 measured barriers to the desorption of H₂ from Si, Ge and diamond, and of HCl and HBr from Ge, with zero-point terms added and the lowest of our mechanisms for each, r²SCAN+rVV10 was off by 0.33 eV on average (15% of their mean size), and too high in 4. On the same structures the error was 0.34 eV (15%) in HSE06-D3(BJ), 0.43 eV (19%) in rev-vdW-DF2, 0.49 eV (21%) in RPBE. Of 8 differences over 0.3 eV between those cases, r²SCAN+rVV10 had the right sign in 8, and was off by 0.63 eV (39%) on average. Most of the references rest on desorption peaks with an assumed prefactor, and are uncertain by about 15%. The largest misses, on diamond, are each for one mechanism. RPBE has no dispersion term, so can put a state that dispersion binds, as it does a large adsorbed molecule, far too high. The methods' agreement is therefore also counted without it."], "members": [{"member": "at neighbouring atoms of two dimers in one row (Si–Cl and Si–H)", "r²SCAN+rVV10": 3.19, "HSE06-D3(BJ)": 3.19, "rev-vdW-DF2": 3.12, "RPBE": 2.78}, {"member": "at the two atoms of one dimer (Si–Cl and Si–H)", "r²SCAN+rVV10": 3.02, "HSE06-D3(BJ)": 2.96, "rev-vdW-DF2": 2.72, "RPBE": 2.42, "ωB97M-V": 3.15}], "agreement": {"margin": 0.03, "all methods but RPBE": {"on_each_member's_sign": {"agree": 2, "disagree": 0}, "on_each_pair's_order": {"agree": 1, "disagree": 0}}, "all methods": {"on_each_member's_sign": {"agree": 2, "disagree": 0}, "on_each_pair's_order": {"agree": 1, "disagree": 0}}, "HSE06-D3(BJ) against r²SCAN+rVV10": {"on_each_member's_sign": {"agree": 2, "disagree": 0}, "on_each_pair's_order": {"agree": 1, "disagree": 0}, "mean_difference": -0.03, "mean_absolute_difference_as_percent_of_the_mean_size": 1.0, "mean_absolute_difference_in_changes_between_members_as_percent_of_their_mean_size": 35.3}, "rev-vdW-DF2 against r²SCAN+rVV10": {"on_each_member's_sign": {"agree": 2, "disagree": 0}, "on_each_pair's_order": {"agree": 1, "disagree": 0}, "mean_difference": -0.185, "mean_absolute_difference_as_percent_of_the_mean_size": 6.0, "mean_absolute_difference_in_changes_between_members_as_percent_of_their_mean_size": 135.3}, "RPBE against r²SCAN+rVV10": {"on_each_member's_sign": {"agree": 2, "disagree": 0}, "on_each_pair's_order": {"agree": 1, "disagree": 0}, "mean_difference": -0.505, "mean_absolute_difference_as_percent_of_the_mean_size": 16.3, "mean_absolute_difference_in_changes_between_members_as_percent_of_their_mean_size": 111.8}}}]}